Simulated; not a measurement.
{"formula": "(H5O2)2(SO4)", "space_group": "P-42_1c", "property": "band gap under pressure", "method": {"name": "r²SCAN+rVV10, from cells of slightly less and more volume with the shape and atoms relaxed, at 0 K", "program": "dft", "known_error": "In our tests of r²SCAN on nine mostly stiff crystals without moments, the gap's dE/d ln V was on average 1.0 eV from the measured one and its dE/dP 7 meV per GPa, though a soft crystal's error per GPa can be many times that."}, "notes": ["Its molecules, chains or layers are only weakly bound to one another, so the modulus, and any slope per GPa, is rough.", "The remaining notes are on the crystal's structure and ground state.", "In a crystal of molecules, the gap in r²SCAN+rVV10 was typically 35 to 45% narrower than by G₀W₀ in our tests."], "caution": "Some of these results are doubtful; see the notes after them.", "structure": {"cell": {"a": 7.388, "c": 6.152}, "sites": [["H", "4d", 0, 0.5, 0.0713], ["H", "8e", 0.0015, 0.7327, 0.6728], ["H", "8e", 0.1497, 0.6897, 0.095], ["S", "2a", 0, 0, 0], ["O", "8e", 0.0578, 0.6522, 0.563], ["O", "8e", 0.0909, 0.1382, 0.8638]], "relaxed_in": "r²SCAN+rVV10", "starting_structure": "a measured one, of the deuterated compound, from the Crystallography Open Database"}, "values": {"gap_slope_with_pressure_meV_per_GPa": 161, "gap_slope_with_log_volume_eV": -2.29, "least_direct_gap_slope_with_log_volume_eV": null, "hydrostatic_bulk_modulus_GPa": 14.2}, "ground_state": {"method": "r²SCAN+rVV10", "program": "dft", "energy_above_hull_meV_per_atom": 0, "band_gap_eV": 6.17, "magnetic_order": "none"}, "notes_on_the_results": {"notes": ["With 2% less and more volume (steps of 0.02 in ln V), and the shape and atoms relaxed, the pressure changes by +0.31 and −0.26 GPa, which is a bulk modulus of 14.2 GPa. Each 1% of volume changes a by 0.24% and c by 0.51%.", "The r²SCAN+rVV10 gap changes by +47 meV when squeezed and by −45 meV when stretched, so dE/d ln V is −2.29 eV and dE/dP is 161.0 meV per GPa.", "The least direct gap changes by +36 meV when squeezed and by −48 meV when stretched. Those make no single slope. The squeezed side alone gives a dE/d ln V of −1.78 eV and the stretched side −2.41, and neither counts as a result.", "Its elastic constants didn't settle whether the structure is mechanically stable, and these results are for it with its symmetry kept.", "The remaining notes are on the crystal's structure and ground state.", "Its volume ends 6% smaller than in the measured structure from which it began. The calculation leaves out thermal and zero-point expansion."]}, "run_times": {"this_property": ["r²SCAN+rVV10 relaxation in a fixed cell, 7 runs (38 atoms, 108 k-points): from 11 s (2 steps) to 27 s (5 steps) on 16 vCPUs, summing to 2.0 min.", "r²SCAN+rVV10 single point with band energies, 3 runs (38 atoms, 36 k-points): from 11 s (bands at 21 k-points) to 15 s (bands at 30 k-points) on 16 vCPUs (Intel Xeon), summing to 39 s.", "Together these used 43 vCPU-minutes."]}}